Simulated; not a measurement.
{"formula": "Ti2MnCo", "space_group": "P4/mmm", "property": "relaxed structure and formation energy", "method": {"name": "r²SCAN", "program": "dft", "known_error": "On magnetic metals in our tests, it missed measured formation enthalpies by 0.08 eV per atom and volumes by 2% on average. Its competing phases and elements may have used any of our builds. Put on one zero, their energies agreed within 0.13 meV per atom in nine of ten, but about one magnetic run in fifty ended in another state."}, "notes": ["A learned potential took the relaxation's first steps, and DFT finished it. No distortion of lower symmetry was looked for, except any that an order of spins or orbitals brings, so the crystal may be unstable against one.", "The hull is built from a list of measured and predicted phases of these elements, in the same method. Most of those were relaxed by a learned potential and then loosely by DFT, which in a few left the potential's cell as it was.", "In our tests the cohesive energies of 22 transition metals missed by 0.4 eV per atom on average, and a compound carries its elements' errors in proportion.", "The states at the Fermi level are averaged over about 0.1 eV.", "The formation energy is relative to ω-Ti (lower in r²SCAN than its usual form), antiferromagnetic δ-Mn (lower in r²SCAN than its usual form) and ferromagnetic fcc Co (lower in r²SCAN than its usual form).", "r²SCAN puts the magnetic metals Cr, Fe and Co too low in energy beside many of their compounds, so one that has been made can seem unstable, most of all where that element is among its competing phases. In our tests, the formation energies of CoSb, Co₂P, Zr₂Co, HfCo₂, FeGe, FeSi and Cr₃Si lay about 0.1 to 0.2 eV per atom above measured ones, but those of Pt's alloys with Cr or Fe (CrPt₃, FePt, FePt₃ and Fe₃Pt) lay about as far below.", "r²SCAN can give a metal moments that are too large, or that the real one lacks, and can choose the wrong order."], "structure": {"cell": {"a": 4.173, "c": 2.983}, "sites": [["Ti", "2e", 0, 0.5, 0.5], ["Mn", "1a", 0, 0, 0], ["Co", "1c", 0.5, 0.5, 0]], "relaxed_in": "r²SCAN", "before_relaxation": {"source": "a calculated one from the Open Quantum Materials Database", "space_group": "P4/mmm", "cell": {"a": 4.146, "c": 2.975}, "sites": [["Ti", "2e", 0, 0.5, 0.5], ["Mn", "1a", 0, 0, 0], ["Co", "1c", 0.5, 0.5, 0]]}}, "values": {"formation_energy_eV_per_atom": -0.268, "energy_above_hull_meV_per_atom": 23, "cohesive_energy_eV_per_atom": 4.6, "band_gap_eV": 0.0, "states_at_fermi_level_per_eV_per_atom": 0.41, "unenhanced_sommerfeld_coefficient_mJ_per_K2_per_mol_of_atoms": 0.98, "density_g_per_cm3": 6.7, "volume_Å3_per_atom": 12.99, "magnetic_order": "ferromagnetic", "kind_of_order_is_decided_in_this_method": true, "net_moment_μB_per_formula_unit": 0.32, "dimensions_of_bonding": 3, "is_polar": false, "nearest_neighbours_Å": {"Ti–Co": 2.56, "Ti–Mn": 2.56}, "neighbours": {"Ti": "4 Mn at 2.56 Å, 4 Co at 2.56 Å and 6 Ti (4 at 2.95 and 2 at 2.98 Å)", "Mn": "8 Ti at 2.56 Å, 4 Co at 2.95 Å and 2 Mn at 2.98 Å", "Co": "8 Ti at 2.56 Å, 4 Mn at 2.95 Å and 2 Co at 2.98 Å"}, "lowest_mixture_of_other_formulas": [{"formula": "Ti3MnCo2", "space_group": "P4/mmm", "share_of_atoms": 0.75, "formation_energy_eV_per_atom": -0.328, "structure_is_from": "OQMD"}, {"formula": "TiMn", "space_group": "Pm-3m", "share_of_atoms": 0.25, "formation_energy_eV_per_atom": -0.124, "structure_is_by_analogy": true}], "energy_above_that_mixture_meV_per_atom": 9}, "notes_on_the_results": {"notes": ["The crystal lies 23 meV per atom above another structure of this formula, one from OQMD in space group P4/mmm too but with its atoms arranged differently. That structure has a formation energy of −0.291 eV per atom and 13.0 Å³ per atom, and is listed with 4 atoms in its primitive cell. On its own mesh of k-points, that structure's gap is zero in r²SCAN."]}, "run_times": {"relaxation_and_ground_state": ["The learned potential PET-OMat, first guess at the structure, which DFT may not use (4 atoms): 7 s on 4 vCPUs (AMD EPYC).", "r²SCAN single point, 15 runs: from 4 s (4 atoms, 576 k-points, spin-polarised, light settings) to 41 s (16 atoms, 144 k-points, spin-polarised, light settings) on 4 vCPUs, summing to 3.5 min.", "r²SCAN single point (8 atoms, 1,920 k-points, spin-polarised): 11 s on 16 vCPUs (AMD EPYC).", "r²SCAN relaxation, 2 runs (4 atoms, spin-polarised): 19 s (700 k-points, 6 steps) and 35 s (576 k-points, 11 steps) on 4 vCPUs (Intel Xeon).", "r²SCAN relaxation, 4 runs (spin-polarised): from 13 s (4 atoms, 3,872 k-points, 5 steps) to 29 s (8 atoms, 1,920 k-points, 4 steps) on 16 vCPUs, summing to 72 s.", "r²SCAN single point, 4 runs (spin-polarised, light settings): from 7 s (4 atoms, 504 k-points) to 42 s (8 atoms, 256 k-points) on 4 vCPUs (AMD EPYC), summing to 83 s.", "r²SCAN single point with band energies (4 atoms, 3,840 k-points, bands at 354 k-points, spin-polarised): 15 s on 16 vCPUs (Intel Xeon).", "Together these used 50 vCPU-minutes."]}}